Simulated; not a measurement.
{"title": "Selective deposition: HfCl₄ [hafnium tetrachloride] on a layer of the inhibitor butanal on amorphous Si₃N₄ with 4.3 NH₂ and 4.3 NH per nm²", "layer": {"each_molecule_binds_by": "butanal → C₄H₈O*", "note": "The layer is taken as given here, whether or not it would form and last at a process's temperature."}, "notation": "A star marks what is bound to the surface, and an inhibitor's group is written as its formula in square brackets.", "series": [{"series": "Selective deposition: HfCl₄ [hafnium tetrachloride] on a layer of butanal on each surface", "what_changes": "the surface"}, {"series": "Selective deposition: each precursor on a layer of butanal on amorphous Si₃N₄ with 4.3 NH₂ and 4.3 NH per nm²", "what_changes": "the precursor"}, {"series": "Selective deposition: HfCl₄ [hafnium tetrachloride] on a layer of each inhibitor on amorphous Si₃N₄ with 4.3 NH₂ and 4.3 NH per nm²", "what_changes": "the inhibitor"}], "method": {"slab": "The slab was cut from a glass that learned NEP potentials quenched from the melt, and that r²SCAN+rVV10 relaxed to zero stress. Its lower part is held, and the cut bonds there are capped with H. The learned PET-MAD-S 1.6 annealed both the glass and the slab's top, and r²SCAN+rVV10 then chose among several forms. Learned potentials proposed the layer's packing. For this record DFT relaxed all but the 39 held atoms of the slab's 118 (Si₃₁C₄H₃₆N₄₆O), in a periodic cell of 10.73 by 10.87 Å at 87° (1.16 nm²) that is 27.5 Å high.", "dft": "Plane-wave PAW DFT, with a cutoff of 540 eV (around which the plane waves fade out), the Γ point alone, Gaussian smearing of 0.01 eV and a dipole correction. Each gas is one molecule in a box, at the same cutoff. Structures were converged on r²SCAN+rVV10's own forces, to 0.05 eV/Å, or at worst 0.1, unless a doubt says otherwise, by our optimiser, in which a learned potential only chooses the next point. Each energy is then a single point with a search for lower electronic states, magnetic ones included. The values in HSE06-D3(BJ), optB88-vdW, rev-vdW-DF2 and ωB97M-V are such single points on r²SCAN+rVV10's structures, and not those methods' own minima or saddles.", "search": "The structures were proposed by the potential PET-MAD (PET-MAD-S 1.6, learned from r²SCAN without spin), with D3(BJ) added. For binding, the whole precursor was dropped on the layer from up to 32 starts, and the lowest were briefly annealed with the layer. A reaction's own start counts as bound too, unless the potential's way in to it has a hump that would hinder it. A lower start behind such a hump is noted, or listed as a reaction if it binds by over 1.8 eV. Each search's energies count from the lowest, in DFT, of a few forms of the layer alone, among them any lower one that it had itself made. These reactions were searched, unless a note says otherwise: the sort that is fastest on the clean face and up to two others, at the roomiest places that the layer leaves, and the likeliest of a few sorts of attack on the inhibitor. For each, the precursor was lowered into the layer from up to 32 starts, held with its bonds half made, and annealed. The lowest structures were climbed to saddles, or scanned along those bonds. Where the top was low, the precursor was also drawn back out by stages, to look for a higher point on its way in. DFT then converged the best path's top and its products, but didn't follow the path between them. A saddle has a negative curvature in DFT along the reacting bonds, and may have soft unstable motions besides. Where none was reached, the top is a structure that springs held, without the springs' energy, which can lie above or below the true saddle. Where the way in has a top too, the values are for the one whose free energy at 500 K is estimated to be higher, and each rate takes whichever is higher by its own method and temperature. A second learned potential also annealed some of the best structures, and its structure is used where DFT found that clearly lower. A lower pose or path, or another reaction altogether, may exist.", "states": "All of these are r²SCAN+rVV10's, unless a key names another method. An atom's number is its place in the cell, and a bonded neighbour is any atom within about 1.3 times the sum of the covalent radii, which at a saddle can be a mere contact. Energies count from the surface before the step, with any arriving gas far away. A slab's gap and edges are those of the whole thin slab at its k-points, surface states and underside included, so they aren't the material's own. The dipole is the whole cell's, and is positive where its positive end is on top. The room above a site is the mean distance to the inhibitors' nearest heavy atom from points 1.5, 3 and 4.5 Å above it, each counted up to 6 Å. Positions are those of the precursor and the atoms that hold it, with the vacuum along +z.", "rates": "Rates are by transition-state theory, from each named method's energies on r²SCAN+rVV10's structures, with a value for each temperature. The spread is the range of the methods' logarithms. rev-vdW-DF2 and optB88-vdW are close kin, so their agreement shows little. Gases are ideal, with their translation, rigid rotation, symmetry number and spin. Vibrations from the clean face are r²SCAN+rVV10's harmonic ones for the same sort of state without the inhibitor, so they leave out any entropy that crowding takes. Estimated vibrations come from a rule of ours, which turns a gas's rigid motions into soft vibrations and is fitted to calculated ones, so their prefactors are only typical ones. On 919 calculated states, most of them outside that fit, it misses the free energy's thermal part by 12% on average (about 13-fold in a rate at 280 °C), and by far more with bulky ligands, so it's shifted to match a like calculated state where there is one. Every site is taken to cover 0.2 nm², to match the calculated one, to ignore its neighbours and to trap each molecule that strikes it while it's empty. Desorption follows from that by detailed balance. “At once” marks a constant over kT/h, about 10¹³ s⁻¹, where this theory fails and no spread is given. A reaction's rate is how fast an unreacted site is converted for good, if that were its only reaction. A product can fall back until its by-product leaves, or until a further step uses it up, which is assumed to take a second. Only the time that a site spends unreacted is counted, so a rate can exceed that step's. The rate includes the wait for a molecule, so it can't exceed the collisions, and methods that all reach that limit may still differ on the barrier. Tunnelling, other conformers and a weakly bound molecule's free gliding are left out, so the spread isn't the whole error. These are single steps on an ideal face, and not rates of growth."}, "known_errors": ["This method's transition states missed our check against measurements: r²SCAN+rVV10 put 18 of 19, mostly of small molecules on silicon and metals, lower against the gas than experiments do, and was off by 0.38 eV on average (76% of their mean size, or 3.7 decades in a rate at 250 °C), and rev-vdW-DF2 by 0.30 eV (59%). A second check judged r²SCAN+rVV10's mean errors by pass marks that we fixed beforehand. Its measurements are mostly of small molecules, and its desorptions mostly of weakly bound ones, near 200 K. The 55 free-energy barriers to desorption from metals were 22% off, mostly too high, which passes, but is no better than guessing one value for all (rev-vdW-DF2 was 30% off, mostly too low, and misses). Without Au and Ag r²SCAN+rVV10's error is 32%, which would miss. The 31 on bare oxides and graphite were 18% off, which passes (rev-vdW-DF2 was 29% off, and misses). The 20 prefactors of desorption were 1.5 decades off, mostly too high, which only just passes, but is no better than guessing one value for all. The 16 free-energy barriers to a first reaction on metals were 26% off, mostly too low, which misses (rev-vdW-DF2 was 26% off, mostly too low, and misses). The 14 free-energy barriers to a layer's decomposition on metals were 51% off, mostly too high, which misses, and is no better than guessing one value for all (rev-vdW-DF2 was 50% off, and misses). The worst was four times too high, in a perfect layer that left its fragments no free site, and 3 more layers gave no value. The 10 chances that a precursor reacts at a collision were 4.2 decades off, too high in 8, which misses, and is no better than guessing one value for all (rev-vdW-DF2 was 4.0 decades off, too high in 8, and misses). About half of those references are our estimates from the dose that saturates a face, whereas the calculation is for its best site. The 12 chances that H₂ or CH₄ reacts at a collision with a metal were 1.6 decades off, too high in 12, which passes (rev-vdW-DF2 was 1.0 decades off, too high in 10, and passes). The 43 full layers' densities were 27% off, which misses. On metals the outcome was right for 42 of 43 molecules that react on heating, and 18 of 27 that leave whole, which misses. Another 5 of its slowest cases hadn't ended. No rate was checked for a precursor of Mo, Ru or Hf, on a native oxide, or for any precursor on a layer.", "The layer is one packing in a small periodic cell, on an ideal slab, and a missing molecule repeats in every cell. A real layer has a range of gaps, and boundaries and dirt, and can spread aside to make room. A co-reactant can also change it, as by hydrolysing a silane's remaining ligands. So these numbers don't say whether a real film grows. No barrier in a layer has been checked against a measurement.", "Forty cases on layers were searched again, from another seed and with twice the effort. In r²SCAN+rVV10, 76 bound states moved by 0.06 eV on average (5% of the binding), and three were lower by 0.2 to 0.9 eV. 126 reactions' tops moved by 0.15 eV (13% of their mean distance from the gas's level): 12 were lower by 0.2 to 1.3 eV, and 14 higher by 0.2 to 1.0. So the fastest rate at 250 °C moved over a hundredfold on 17 of 75 faces. Both searches share their potentials and their rules for sites, and can miss the same path.", "Outside the rates, energies are electronic ones, extrapolated to no smearing, with no zero-point, thermal or entropy terms and no spin–orbit coupling. They hold for this slab and coverage, and the slab's size wasn't varied for this case.", "These are calculated steps on ideal slabs, and no forecast of whether or where a film grows, even where the methods agree. A rule that we built on such steps called 22 of 50 published cases of selective deposition rightly (44%), where always saying “no selectivity” gets 25.", "The Si₃N₄ slab isn't in its lowest form. The values here count from the slab as it was prepared, unless they say otherwise."], "doubts": ["This is one patch of 1.2 nm² of one glass, whose sites differ from each other and from other patches'. Its top has tetrahedra that share an edge, which may be unusually reactive."], "on_the_full_layer": {"the_layer_alone": {"room_above_the_roomiest_site_Å": 6.0, "gap_eV": {"r²SCAN+rVV10": 3.91, "HSE06-D3(BJ)": 4.53}, "band_edges_from_the_vacuum_eV": {"r²SCAN+rVV10": {"highest_filled": -4.72, "lowest_empty": -0.81}, "HSE06-D3(BJ)": {"highest_filled": -5.35, "lowest_empty": -0.83}}, "dipole_e_Å": 0.37}, "binding": {"value": {"quantity": "adsorption energy of the whole precursor, which is negative where it binds", "eV": {"r²SCAN+rVV10": -1.92, "HSE06-D3(BJ)": -2.16, "optB88-vdW": -1.86, "rev-vdW-DF2": -1.64, "ωB97M-V": -2.06}, "agreement": "The slab's 5 methods with dispersion agree on the sign, and span 0.52 eV, or 27% of r²SCAN+rVV10's value."}, "held_by": "bonding of its Hf to the face's N and hydrogen bonding of its Cl to the face's H", "shortest_distances_Å": {"its Cl to the face's H": 2.17, "its Hf to the face's N": 2.39}, "height_of_its_Hf_above_the_undisturbed_layer's_highest_heavy_atom_Å": -2.7, "bader_charge_of_the_bound_molecule_e": -0.14}, "reactions": [{"sort": "exchange of its Cl with the face's N–H", "equation": "N–H* + HfCl₄ → N–HfCl₃* + HCl"}, {"sort": "an attack across the C–N bond that anchors the inhibitor", "equation": "N–[C₄H₈O]* + HfCl₄ → N–HfCl₃* + [C₄H₈O]Cl*", "outcome": "Its products didn't keep their bonds as DFT relaxed them."}], "rates": {"celsius": [150, 250, 350], "gas_pressure_Pa": 10, "log10_collisions_with_a_site_per_second": [4.2, 4.1, 4.1], "the_whole_molecule": {"vibrations": "estimated", "entropy_of_adsorption_J_per_mol_K_at_250_C_and_1_bar": -209, "desorption": {"log10_prefactor_per_second_at_250_C": 18.8, "arrhenius_activation_energy_eV_at_250_C": {"r²SCAN+rVV10": 1.92, "rev-vdW-DF2": 1.64, "optB88-vdW": 1.86, "HSE06-D3(BJ)": 2.16, "ωB97M-V": 2.06}, "log10_rate_constant_per_second": {"r²SCAN+rVV10": [-4.1, 0.3, 3.3], "rev-vdW-DF2": [-0.8, 3.0, 5.5], "optB88-vdW": [-3.4, 0.9, 3.7], "HSE06-D3(BJ)": [-7.0, -2.0, 1.3], "ωB97M-V": [-5.7, -1.0, 2.2], "spread": [6.2, 5.0, 4.2]}}, "log10_share_of_sites_taken_if_it_did_not_react": {"r²SCAN+rVV10": [0.0, 0.0, -0.1], "rev-vdW-DF2": [0.0, 0.0, -1.5], "optB88-vdW": [0.0, 0.0, -0.2], "HSE06-D3(BJ)": [0.0, 0.0, 0.0], "ωB97M-V": [0.0, 0.0, 0.0], "spread": [0.0, 0.0, 1.5]}}, "reactions": [{"equation": "N–H* + HfCl₄ → N–HfCl₃* + HCl"}]}}, "run_times": ["annealing of the layer with the learned potential PET-MAD and D3(BJ) (118 atoms): 681 s on 16 vCPUs (AMD EPYC).", "search for the precursor's poses on the layer with the learned potential PET-MAD and D3(BJ) (123 atoms): 352 s on 16 vCPUs (Intel Xeon).", "search for the precursor's reaction in the layer with the learned potential PET-MAD and D3(BJ), 2 runs (123 atoms): 1,685 to 3,765 s each on 16 vCPUs (AMD EPYC, Intel Xeon).", "r²SCAN+rVV10 relaxation of a molecule in the DFT code, with the learned potential PET-MAD choosing the steps, 2 runs (2 to 5 atoms): 15 to 19 s each on 8 vCPUs (AMD EPYC).", "r²SCAN+rVV10 single point of a molecule in the DFT code, with a search for lower electronic states, 2 runs (2 to 5 atoms): 16 to 35 s each on 8 vCPUs (AMD EPYC).", "r²SCAN+rVV10 relaxation, with the learned potential PET-MAD choosing the steps, 8 runs (118 to 123 atoms): 25 to 272 s each on 16 vCPUs (AMD EPYC, Intel Xeon).", "anneals by molecular dynamics, and relaxations with a learned potential, and not DFT, 2 runs (123 atoms): 132 to 172 s each on one shared H100.", "r²SCAN+rVV10 single point, with a search for lower electronic states, 5 runs (118 to 123 atoms): 65 to 207 s each on 16 vCPUs (AMD EPYC).", "r²SCAN+rVV10 search for a saddle in the DFT code, with the learned potential PET-MAD choosing the steps, 2 runs (123 atoms): 548 to 611 s each on 16 vCPUs (Intel Xeon).", "rev-vdW-DF2 single point, with a search for lower electronic states (118 atoms): 38 s on 16 vCPUs (AMD EPYC).", "optB88-vdW single point, with a search for lower electronic states (118 atoms): 30 s on 16 vCPUs (AMD EPYC).", "HSE06-D3(BJ) single point, with a search for lower electronic states (118 atoms): 13 s on one H200.", "ωB97M-V single point, with a search for lower electronic states (118 atoms): 24 s on one H200.", "rev-vdW-DF2 single point of a molecule in the DFT code, with a search for lower electronic states, 2 runs (2 to 5 atoms): 15 to 25 s each on 8 vCPUs (AMD EPYC).", "optB88-vdW single point of a molecule in the DFT code, with a search for lower electronic states, 2 runs (2 to 5 atoms): 11 to 25 s each on 8 vCPUs (AMD EPYC).", "HSE06-D3(BJ) single point of a molecule in the DFT code, with a search for lower electronic states, 2 runs (2 to 5 atoms): 14 to 31 s each on 8 vCPUs (AMD EPYC).", "ωB97M-V single point of a molecule in the DFT code, with a search for lower electronic states, 2 runs (2 to 5 atoms): 35 to 54 s each on 8 vCPUs (AMD EPYC).", "rev-vdW-DF2 single points on 4 structures in the DFT code, with a search for lower electronic states (123 atoms): 440 s on 16 vCPUs (AMD EPYC).", "optB88-vdW single points on 4 structures in the DFT code, with a search for lower electronic states (123 atoms): 148 s on 16 vCPUs (AMD EPYC).", "HSE06-D3(BJ) single points on 4 structures in the DFT code, with a search for lower electronic states (123 atoms): 59 s on one H100.", "ωB97M-V single points on 4 structures in the DFT code, with a search for lower electronic states (123 atoms): 114 s on one H100."]}